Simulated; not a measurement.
{"material": "amorphous As₁₂Ge₈S₈₀", "nominal_atomic_percent": {"As": 12.0, "Ge": 8.0, "S": 80.0}, "how_its_cells_were_made": "A learned potential (a NEP) cooled 6 melts of about 100 atoms (starting temperature 1200 K) at 0.7 K/ps, under 0.3 GPa, and another, PET-MAD, annealed them. VASP, in r²SCAN+rVV10 without spin, then relaxed each glass's atoms and volume at 0 K. The melts were cooled under a load, which was chosen to bring six trial glasses near their measured densities. So fast a quench leaves more disorder than a real glass has, and the composition may really crystallise or unmix.", "cell": "Number 4 of 6. One cell's values scatter about the glass's.", "atoms_in_the_cell": {"As": 12, "Ge": 8, "S": 80}, "structure": {"method": "A learned potential's quench, last relaxed in r²SCAN+rVV10 by our DFT code.", "cubic_cell_side_angstrom": 13.952, "positions_angstrom": {"As": [[13.79, 13.05, 7.52], [6.85, 10.52, 7.88], [4.03, 4.82, 6.89], [2.85, 0.58, 7.46], [3.01, 8.16, 3.54], [10.36, 3.57, 7.32], [11.74, 5.13, 4.46], [8.73, 0.86, 12.46], [8.37, 0.69, 9.05], [11.62, 4.54, 0.9], [7.13, 1.89, 1.35], [3.8, 13.13, 1.68]], "Ge": [[5.25, 13.04, 9.39], [6.3, 8.6, 2.42], [2.25, 3.76, 3.52], [8.3, 9.62, 5.18], [11.11, 12.5, 9.06], [6.89, 5.31, 1.6], [10.87, 10.15, 6.53], [7.83, 7.97, 13.25]], "S": [[4.53, 9.78, 3.03], [1.19, 6.48, 10.41], [12.48, 13.42, 10.62], [2.56, 9.39, 5.44], [5.96, 8.7, 0.23], [3.42, 1.39, 1.29], [7.46, 4.58, 10.49], [1.32, 9.28, 2.42], [3.09, 13.46, 9.47], [1.99, 4.55, 1.41], [4.31, 3.45, 8.7], [6.24, 6.18, 10.92], [13.35, 3.69, 13.63], [12.9, 8.59, 11.56], [9.53, 1.9, 10.59], [6.91, 13.07, 3.18], [9.33, 11.55, 5.71], [12.87, 4.16, 2.74], [12.15, 4.95, 7.7], [7.3, 4.21, 8.47], [5.07, 9.86, 9.09], [10.61, 3.26, 5.12], [5.14, 4.76, 0.26], [5.6, 11.16, 10.61], [0.6, 12.82, 5.41], [13.15, 3.51, 10.36], [12.7, 10.96, 0.64], [6.03, 12.64, 7.35], [3.54, 5.83, 1.01], [8.76, 5.21, 7.43], [11.99, 6.81, 0.58], [8.32, 9.46, 2.95], [12.53, 10.03, 5.01], [5.66, 12.97, 0.32], [4.9, 13.21, 3.69], [0.74, 1.18, 7.77], [11.92, 5.13, 9.71], [9.67, 8.29, 6.37], [3.91, 2.06, 12.17], [1.34, 1.77, 4.17], [11.61, 13.76, 7.27], [6.23, 9.52, 5.95], [3.07, 3.86, 11.59], [6.43, 0.79, 10.24], [13.85, 12.29, 13.46], [1.14, 8.47, 6.61], [2.49, 3.4, 9.68], [2.51, 9.58, 13.24], [11.69, 10.39, 8.6], [7.38, 2.57, 13.18], [8.0, 3.66, 2.55], [9.46, 9.51, 13.51], [2.53, 1.15, 13.38], [10.94, 7.99, 10.98], [11.93, 12.92, 3.25], [9.07, 0.61, 1.47], [8.49, 6.08, 0.23], [11.2, 12.03, 1.54], [2.41, 8.13, 10.31], [6.22, 6.57, 3.31], [13.9, 6.9, 12.02], [7.47, 7.84, 11.02], [2.44, 12.55, 6.23], [4.63, 2.99, 5.66], [1.75, 4.58, 6.81], [3.5, 8.23, 12.07], [11.57, 7.52, 2.48], [13.74, 11.98, 11.45], [12.38, 2.74, 12.06], [13.39, 8.22, 5.49], [4.49, 3.64, 3.71], [12.4, 0.94, 2.82], [1.5, 5.39, 4.93], [0.48, 1.04, 2.42], [10.15, 6.27, 3.28], [6.81, 11.82, 1.56], [9.98, 9.69, 11.51], [10.34, 1.32, 0.03], [8.98, 12.53, 9.68], [1.22, 8.45, 0.57]]}}, "density": {"method": "The volume that VASP's r²SCAN+rVV10 gave after the learned potential's quench.", "known_error": "It was about 4% under the measured density in 32 chalcogenide glasses and films.", "g_per_cm3": 2.47}, "thermal_conductivity": {"method": "Calculated by the harmonic theory of Allen and Feldman, in r²SCAN+rVV10 without spin, by our plane-wave PAW DFT code. That relaxed the cell's atoms again at its volume, to 0.003 eV/Å, and found its force constants by perturbation theory, at 300 eV and Γ. They were interpolated to 4×4×4 wavevectors, with the long-ranged forces of the Born charges. A mode's diffusivity sums its couplings to the others by the heat flux, and we gave that sum's delta function a Gaussian's standard deviation of 0.6 meV, which is four spacings of the lower half of the modes. The modes have Bose–Einstein statistics, and the structure is frozen at every temperature. Anharmonicity, the long free paths of sound waves, any electrons' heat and a film's interfaces are left out.", "known_error": "It usually reads low, and it failed its check on changes. For about 35 chalcogenide glasses and films at room temperature, it gave a median of about 0.75 of the measured value, and 0.6 to 1.15 for eight in ten. Most bulk selenides read about 0.7, as did Ge₂Sb₂Te₅, the best-measured film, while one laboratory's films and two Te-rich glasses mostly read high. It followed the changes among bulk Ge–Ga–Se glasses, but among like tellurides it did worse than assuming none. Other temperatures are unchecked, and many such glasses soften or crystallise below 600 K.", "at_300_k_w_per_m_k": 0.172, "along_x_y_and_z_at_300_k_w_per_m_k": [0.191, 0.135, 0.192], "by_temperature_w_per_m_k": {"100 K": 0.148, "150 K": 0.161, "200 K": 0.167, "250 K": 0.17, "300 K": 0.172, "400 K": 0.175, "500 K": 0.176, "600 K": 0.176}}, "dielectric_response": {"method": "Perturbation theory in r²SCAN+rVV10 by our DFT code, on one shifted k-point, with the ions' part from the harmonic modes at Γ. One soft mode can dominate that part in a cell.", "known_error": "These weren't checked against measurements, and defect levels in a quenched cell's gap can inflate them. In 99 chalcogenide cells the electronic constant was a median 6% above that of a method in VASP, and the static one 9%.", "electronic_dielectric_constant": 4.89, "static_dielectric_constant": 5.97, "mean_born_charges_e": {"As": 1.64, "Ge": 2.62, "S": -0.51}}, "run_times": ["r²SCAN+rVV10 relaxation, perturbation theory with a field and Allen–Feldman sums in our DFT code (100 atoms): 492 s on 16 vCPUs (AMD EPYC)."]}